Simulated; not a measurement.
{"formula": "Li4GaOsO6", "space_group": "C2", "property": "magnetic ground state among collinear orders", "method": {"name": "r²SCAN", "program": "dft", "known_error": "On insulators without a U in our tests, it told rightly whether a magnet has a net moment or is an antiferromagnet in 124 of 135, missed measured ordered moments by 0.4 μB on average, and gave an order to 9 of 22 that really have none. Its competing phases and elements may have used any of our builds. Put on one zero, their energies agreed within 0.13 meV per atom in nine of ten, but about one magnetic run in fifty ended in another state."}, "notes": ["The moments are spins alone, and a site's is that within a sphere whose radius is about 0.4 of its atom's shortest bond. That holds only a third to three quarters of a 4d or 5d ion's spin.", "A label such as O1 counts that element's sites, in the structure's order.", "The values with spin–orbit coupling rest on a further run, with no atom moved and the spins started along c. All the others leave it out.", "With spin–orbit coupling a gap in r²SCAN is usually too narrow, so it needn't be nearer the real one than the gap without.", "The magnetic orders were compared without spin–orbit coupling, which is strong on Os, and can change which is lowest."], "caution": "Some of these results are doubtful; see the notes after them.", "values": {"magnetic_order": "antiferromagnetic", "kind_of_order_is_decided_in_this_method": true, "net_moment_μB_per_formula_unit": 0.0, "site_moments_μB": {"Os": [1.39, -1.39], "O1": [0.1, -0.1], "O2": [0.11, -0.11], "O3": [0.11, -0.11]}, "with_spin_orbit": {"sizes_of_spin_moments_μB": {"Os": 1.34}}, "without_it_on_the_same_k_points": {"sizes_of_spin_moments_μB": {"Os": 1.39}}, "list_of_orders": [{"order": "the ground state's order (spins opposed in half of the Os–Os pairs at 5.09 Å and all at 5.86 Å)", "energy_meV_per_magnetic_atom": -32}, {"order": "spins opposed in 3/4 of the Os–Os pairs at 5.09 Å and all at 5.86 Å", "energy_meV_per_magnetic_atom": -31}, {"order": "spins opposed in 3/4 of the Os–Os pairs at 5.09 Å and none at 5.86 Å", "energy_meV_per_magnetic_atom": -30}, {"order": "spins opposed in half of the Os–Os pairs at 5.09 Å and none at 5.86 Å", "energy_meV_per_magnetic_atom": -28}, {"order": "parallel spins", "energy_meV_per_magnetic_atom": 0}]}, "structure": {"cell": {"a": 5.098, "b": 8.804, "c": 5.08, "beta": 109.82}, "sites": [["Li", "2a", 0, 0, 0], ["Li", "2a", 0, 0.3196, 0], ["Li", "2a", 0, 0.6618, 0], ["Li", "2b", 0, 0.16, 0.5], ["Ga", "2b", 0, 0.8272, 0.5], ["Os", "2b", 0, 0.493, 0.5], ["O", "4c", 0.2247, 0.6589, 0.7325], ["O", "4c", 0.2441, 0.4848, 0.2718], ["O", "4c", 0.2487, 0.8374, 0.2701]], "relaxed_in": "r²SCAN", "starting_structure": "a calculated one from the Open Quantum Materials Database"}, "ground_state": {"method": "r²SCAN", "program": "dft", "energy_above_hull_meV_per_atom": 11}, "notes_on_the_results": {"notes": ["By their coarse meshes of k-points, the list's energies can be several meV off.", "Spins are opposed in half of the Os–Os pairs at 5.09 Å and in all at 5.85 Å. The spins form alternating (110) layers, 4.2 Å apart.", "This is the lowest state found from seven collinear starts. The list's distances and energies, per Os, are from rougher runs with fewer k-points, on the structure relaxed from parallel spins. With the two compared states relaxed and with the full k-points, this state lies 33 meV per Os below parallel spins. The list leaves out further states, from −5.2 up.", "By our own fit to the orders' energies, the Os–Os pairs at 5.09 Å favour opposed spins, yet this order has half of them parallel. So a non-collinear order, which this search leaves out, is likely to be lower.", "Without a U, the gap in r²SCAN of a compound with moments on an open d shell can be several times too narrow."]}}